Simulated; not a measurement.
{"formula": "Y5Ru2O12", "space_group": "C2/m", "property": "lattice thermal conductivity", "of": {"temperature_K": 300}, "method": {"name": "the phonons' Boltzmann equation with three-phonon, four-phonon and isotope scattering but none by spins, and wave-like tunnelling between branches, on forces from r²SCAN", "program": "The DFT code, phono3py 4.13 and FourPhonon 1.3, with our own scripts for the force constants", "known_error": "In our test of r²SCAN near 300 K on 44 crystals that are bonded in three dimensions, it lay typically 13% above single crystals' measured values and 50% above polycrystals', and one in ten was off by a factor of 2. None of those was a metal or a magnet, or held hydrogen."}, "notes": ["The crystal is taken as perfectly ordered, and any mixing of its elements on one kind of site, as in a solid solution, would usually lower the conductivity, and greatly if their masses differ widely.", "The conductivity is a mean over directions, for the perfect lattice as it is at 0 K, whether or not that survives to this temperature.", "The force constants were fitted to the forces in 38 randomly displaced supercells, with Born charges found by perturbation theory with PBEsol+U, on the crystal as relaxed in that, with a U of 3.5 eV on Ru.", "The strongest bonds set the cubic forces' share, which says little of a loosely held atom.", "The carriers' medians are weighted by the heat that each mode carries, and that of the free path needn't be the product of the other two. These medians follow whichever modes still carry the heat, so more scattering can raise them.", "Branches are counted from the lowest at each wavevector.", "The phonons' mesh has 378 wavevectors, and a listed mode's share of the heat is that of all its equivalent wavevectors together. The modes nearest Γ also stand for the longer waves that the mesh misses, so their shares, and those of the lowest frequencies, depend on the mesh.", "Tunnelling between branches is in the conductivity, and is left out of the shares of the heat and of the medians.", "The grains' walls are taken to scatter every phonon. The values by axis within one grain have the bulk crystal's tunnelling.", "An element's sites are numbered in the order in which the structure lists them.", "The heat capacity and the diffusivity too are the vibrations' alone.", "Wavevectors q are in the reciprocal axes of the conventional cell.", "The remaining notes are on the crystal's structure and ground state.", "r²SCAN can choose the wrong magnetic order, or give one to a crystal that really has none."], "caution": "The crystal's structure or ground state is in some doubt; see the notes after the results.", "structure": {"cell": {"a": 12.305, "b": 5.788, "c": 7.322, "beta": 107.5}, "sites": [["Y", "2a", 0, 0, 0], ["Y", "4i", 0.303, 0, 0.1401], ["Y", "4i", 0.3103, 0, 0.6714], ["Ru", "4h", 0, 0.2357, 0.5], ["O", "4i", -0.0001, 0, 0.3069], ["O", "4i", 0.4994, 0, 0.3182], ["O", "8j", 0.1534, 0.2509, 0.0746], ["O", "8j", 0.1637, 0.2581, 0.5825]], "relaxed_in": "r²SCAN", "starting_structure": "a calculated one from the Open Quantum Materials Database"}, "values": {"conductivity_W_per_m_K": 11, "conductivity_by_axis_W_per_m_K": {"a": 9.5, "b": 14, "c": 8.2}, "principal_conductivities_W_per_m_K": [8.2, 9.7, 14], "isotopically_pure_conductivity_W_per_m_K": 11, "conductivity_in_100_nm_grains_W_per_m_K": 6.0, "conductivity_by_axis_within_one_100_nm_grain_W_per_m_K": {"a": 5.2, "b": 8.3, "c": 4.5}, "frequency_below_which_heat_is_carried_in_100_nm_grains_cm-1": {"50%": 93, "90%": 265}, "percent_of_heat_by_the_lowest_three_branches_in_100_nm_grains": 63, "lattice_thermal_diffusivity_mm2_per_s": 4.3, "isochoric_heat_capacity_MJ_per_m3_K": 2.47, "heat_carriers": {"median_free_path_nm": 72, "median_speed_km_per_s": 3.5, "median_lifetime_ps": 18, "percent_of_heat_capacity_that_carries_half_the_heat": 0.68}, "frequency_below_which_heat_is_carried_cm-1": {"50%": 69, "90%": 171}, "percent_of_heat_by_frequency_cm-1": {"0 to 50": 32, "50 to 100": 41, "100 to 150": 14, "150 to 200": 4, "200 to 250": 2, "250 to 300": 2, "over 300": 5}, "percent_of_heat_by_branch": {"1": 20, "2": 33, "3": 25, "4": 2, "5": 3, "6": 2, "7 to 57": 15}, "modes_that_carry_the_most_heat": [{"branch": 3, "at": "q = (0, 1/9, 0)", "equivalent_wavevectors": 2, "frequency_cm-1": 46, "speed_km_per_s": 7.0, "lifetime_ps": 82, "percent_of_heat": 5.1}, {"branch": 2, "at": "q = (1/3, 0, 0)", "equivalent_wavevectors": 2, "frequency_cm-1": 33, "speed_km_per_s": 3.5, "lifetime_ps": 150, "percent_of_heat": 3.5}, {"branch": 2, "at": "q = (0, 1/9, 1/7)", "equivalent_wavevectors": 4, "frequency_cm-1": 37, "speed_km_per_s": 3.8, "lifetime_ps": 81, "percent_of_heat": 3.0}, {"branch": 3, "at": "q = (0, 0, 1/7)", "equivalent_wavevectors": 2, "frequency_cm-1": 47, "speed_km_per_s": 6.7, "lifetime_ps": 47, "percent_of_heat": 3.0}, {"branch": 2, "at": "q = (0, 0, 1/7)", "equivalent_wavevectors": 2, "frequency_cm-1": 25, "speed_km_per_s": 3.6, "lifetime_ps": 130, "percent_of_heat": 2.4}, {"branch": 3, "at": "q = (1/3, 0, −1/7)", "equivalent_wavevectors": 2, "frequency_cm-1": 69, "speed_km_per_s": 6.7, "lifetime_ps": 28, "percent_of_heat": 2.4}, {"branch": 3, "at": "q = (0, 1/9, 1/7)", "equivalent_wavevectors": 4, "frequency_cm-1": 62, "speed_km_per_s": 6.4, "lifetime_ps": 23, "percent_of_heat": 2.3}, {"branch": 2, "at": "q = (1/3, 1/9, 0)", "equivalent_wavevectors": 4, "frequency_cm-1": 45, "speed_km_per_s": 3.9, "lifetime_ps": 43, "percent_of_heat": 2.0}], "heat_capacity_weighted_anharmonic_linewidth_percent_of_frequency": 1.4, "cubic_forces_at_classical_thermal_displacements_percent_of_harmonic": 14, "four_phonon_percent_of_heat_carrying_phonons_scattering": 3, "tunnelling_percent_of_conductivity": 5}, "ground_state": {"method": "r²SCAN", "program": "dft", "energy_above_hull_meV_per_atom": 0, "magnetic_order": "antiferromagnetic"}, "notes_on_the_results": {"notes": ["The direction of the lowest principal value lies 6° from c.", "The forces are those of the antiferromagnetic state that was calculated, at 0 K. Its spins then have less symmetry than the crystal, so the fit averages the force constants over their domains, and misses the harmonic forces by 0.5%. Heat that the spins carry is left out, and so is their scattering of phonons. That scattering would lower the lattice's part, above all where the spins are disordered. In our test at 300 K, MnF₂, MnO and MnTe, and NiO and Fe₂O₃ with a U, came out at 0.7 to 1.4 times their measured conductivities, but Cr₂O₃ at 3.4 times.", "The conductivity would be 3% higher without four-phonon scattering, and unchanged in the relaxation-time approximation.", "Our own correction for the longest sound waves, which phono3py's mesh samples poorly, gives 15% of the conductivity.", "Tunnelling isn't calculated again for the mean values without four-phonon scattering, with one isotope of each element and in grains, but is held at 0.48 W/(m K).", "By the fitted force constants, the lowest optical mode at Γ is 109 cm⁻¹, moving the atoms mostly along b, with 45% of its kinetic energy on Ru, 38% on Y (24% on Y1 and 10% on Y2) and 17% on O; and the lowest mode of the waves that double the cell, at q = (0, 0, 1/2), is 66 cm⁻¹, moving the atoms mostly along b, with 54% of its kinetic energy on Ru, 25% on O and 21% on Y (18% on Y3).", "A separate calculation of its harmonic spectrum, by frozen waves, found no imaginary mode at its own wavevectors.", "The remaining notes are on the crystal's structure and ground state.", "Without a U, the gap in r²SCAN of a compound with moments on an open d shell can be several times too narrow.", "The ground state leaves out spin–orbit coupling, which is strong on Ru, and can change or remove the moments, and with them the order and any gap."]}, "run_times": {"this_property": ["Drawing of randomly displaced supercells: 3 s on 4 vCPUs (AMD EPYC).", "r²SCAN single point, 42 runs (spin-polarised): from 39 s (114 atoms, 4 k-points) to 4.8 min (190 atoms, 6 k-points) on 16 vCPUs (AMD EPYC), summing to 72 min.", "PBEsol+U single point, 2 runs (38 atoms, spin-polarised): 15 s (24 k-points) and 44 s (90 k-points) on 16 vCPUs (AMD EPYC).", "PBEsol+U relaxation (38 atoms, 24 k-points, spin-polarised, 7 steps): 32 s on 16 vCPUs (AMD EPYC).", "PBEsol+U single point with band energies, 2 runs (38 atoms, 90 k-points, spin-polarised): 45 s (bands at 53 k-points) and 90 s (bands at 105 k-points) on 16 vCPUs (AMD EPYC).", "PBEsol+U DFPT permittivity and Born charges with their ground state (38 atoms, 60 k-points, 96-point k-mesh for the field's response in a reduced basis, spin-polarised): 14 min on 32 vCPUs (AMD EPYC).", "phono3py and FourPhonon, phonon Boltzmann transport with three-phonon scattering and randomly sampled four-phonon processes, after a fit of force constants to given forces (19 atoms, 378 three-phonon q-points): 6.7 min on 16 vCPUs (Intel Xeon).", "Together these used 30 vCPU-hours."]}}